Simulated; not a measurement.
{"formula": "Bi4FeS7", "space_group": "C2/m", "property": "magnetic ground state among collinear orders", "method": {"name": "r²SCAN", "program": "dft", "known_error": "On insulators without a U in our tests, it told rightly whether a magnet has a net moment or is an antiferromagnet in 124 of 135, missed measured ordered moments by 0.4 μB on average, and gave an order to 9 of 22 that really have none."}, "notes": ["The moments are spins alone, and a site's is that within a sphere whose radius is about 0.4 of its atom's shortest bond.", "The values with spin–orbit coupling rest on a further run, with no atom moved and the spins started along c. All the others leave it out.", "r²SCAN's large moments can open a gap in a chalcogenide or pnictide of Fe, Co or Ni that is really a metal, as FeSe is, though a real gap may also be over twice as wide."], "caution": "Some of these results are doubtful; see the notes after them.", "values": {"magnetic_order": "antiferromagnetic", "kind_of_order_is_decided_in_this_method": true, "net_moment_μB_per_formula_unit": 0.0, "site_moments_μB": {"Fe": [3.38, -3.38]}, "with_spin_orbit": {"sizes_of_spin_moments_μB": {"Fe": 3.38}}, "without_it_on_the_same_k_points": {"sizes_of_spin_moments_μB": {"Fe": 3.38}}, "list_of_orders": [{"order": "the ground state's order (spins opposed in none of the Fe–Fe pairs at 3.98 Å, all at 6.68 Å and all at 11.94 Å)", "energy_meV_per_magnetic_atom": -22}, {"order": "spins opposed in none of the Fe–Fe pairs at 3.98 Å, all at 6.68 Å and none at 11.94 Å", "energy_meV_per_magnetic_atom": -22}, {"order": "spins opposed in all of the Fe–Fe pairs at 3.98 Å, half at 6.68 Å and all at 11.94 Å", "energy_meV_per_magnetic_atom": -1.4}, {"order": "spins opposed in all of the Fe–Fe pairs at 3.98 Å, half at 6.68 Å and none at 11.94 Å", "energy_meV_per_magnetic_atom": -0.5}, {"order": "parallel spins", "energy_meV_per_magnetic_atom": 0}]}, "structure": {"cell": {"a": 12.749, "b": 3.984, "c": 11.937, "beta": 104.32}, "sites": [["Bi", "4i", 0.1203, 0, 0.4234], ["Bi", "4i", 0.3175, 0, 0.1562], ["Fe", "2a", 0, 0, 0], ["S", "2d", 0, 0.5, 0.5], ["S", "4i", 0.0306, 0, 0.8102], ["S", "4i", 0.2535, 0, 0.6396], ["S", "4i", 0.3535, 0, 0.9505]], "relaxed_in": "r²SCAN", "starting_structure": "a measured one from the Crystallography Open Database"}, "ground_state": {"method": "r²SCAN", "program": "dft", "energy_above_hull_meV_per_atom": 31}, "notes_on_the_results": {"notes": ["By their coarse meshes of k-points, the list's energies can be several meV off.", "Spins are parallel out to 3.98 Å, and opposed in all of the Fe–Fe pairs at 6.68 Å and in none at 7.97 Å.", "This is the lowest state found from seven collinear starts. The list's distances and energies, per Fe, are from rougher runs with fewer k-points, on the structure relaxed from parallel spins. With the full k-points, and relaxed only where that promised a gain, this state lies 23 meV per Fe below parallel spins. The list leaves out further states, from −0.4 up."]}}